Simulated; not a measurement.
{"formula": "LiC5H3O2N4·2H2O", "space_group": "P1", "property": "effective masses", "method": {"name": "r²SCAN+rVV10 without spin–orbit coupling or phonons, as the bare bands' conductivity masses, averaged over each edge's carriers at 300 K", "program": "The DFT code and BoltzTraP2 26.3.1", "known_error": "We have no test on bands as narrow as its holes', whose masses depend strongly on the functional, and whose real carriers often hop as small polarons, while in our tests the electrons' masses of 12 semiconductors were 8% off HSE06's."}, "notes": ["A carrier's mass is the harmonic mean over directions.", "The distance to the next band is the least at one k-point, among the states within 0.1 eV of the edge.", "A density-of-states mass gives the effective density of states at 300 K, and can lie under the conductivity mass where a band isn't parabolic.", "Coordinates of k are in the reciprocal axes of the conventional cell.", "The remaining notes are on the crystal's structure and ground state.", "The gap in r²SCAN+rVV10 is typically 20 to 30% too narrow, by our tests."], "structure": {"cell": {"a": 4.434, "b": 5.44, "c": 8.351, "alpha": 105.48, "beta": 103.2, "gamma": 94.7}, "sites": [["Li", "1a", -0.0038, 0.0018, 0.0005], ["C", "1a", 0.1162, 0.6483, 0.5011], ["C", "1a", 0.2314, 0.6192, 0.7643], ["C", "1a", 0.7942, 0.9838, 0.5326], ["C", "1a", 0.93, 0.7681, 0.264], ["C", "1a", 0.9769, 0.822, 0.6062], ["O", "1a", 0.3772, 0.2153, 0.166], ["O", "1a", 0.6456, 0.1468, 0.6044], ["O", "1a", 0.7402, 0.2554, 0.9455], ["O", "1a", 0.8858, 0.7556, 0.1067], ["N", "1a", 0.0528, 0.8007, 0.7713], ["N", "1a", 0.1019, 0.6138, 0.3342], ["N", "1a", 0.2767, 0.5209, 0.6047], ["N", "1a", 0.7877, 0.9469, 0.3617], ["H", "1a", 0.3025, 0.3752, 0.2219], ["H", "1a", 0.3364, 0.5517, 0.8715], ["H", "1a", 0.4111, 0.3791, 0.5733], ["H", "1a", 0.4986, 0.2528, 0.0886], ["H", "1a", 0.6471, 0.0503, 0.2973], ["H", "1a", 0.6917, 0.2129, 0.8187], ["H", "1a", 0.8249, 0.4414, 0.993]], "relaxed_in": "r²SCAN+rVV10", "starting_structure": "a measured one from the Crystallography Open Database"}, "values": {"electron_mass_mₑ": 2.5, "electron_masses_by_direction_mₑ": {"at 24° from a": 1.3, "at 13° from [110]": 2.7, "at 2° from the normal to the ab plane": 31}, "electron_density_of_states_mass_mₑ": 3.3, "effective_density_of_conduction_states_at_300_K_per_cm3": 1.5e+20, "conduction_bottom_at": "zone-boundary point k = (0, 0.5, 0)", "distance_to_the_next_conduction_band_eV": 1.04, "hole_mass_mₑ": 8.5, "hole_masses_by_direction_mₑ": {"at 8° from [101]": 4.6, "at 14° from [110]": 12, "at 17° from [1−1−1]": 21}, "hole_density_of_states_mass_mₑ": 7.5, "effective_density_of_valence_states_at_300_K_per_cm3": 5.2e+20, "valence_top_at": "zone-boundary point k = (0.5, 0, 0)", "distance_to_the_next_valence_band_eV": 1.43}, "ground_state": {"method": "r²SCAN+rVV10", "program": "dft", "energy_above_hull_meV_per_atom": 81, "magnetic_order": "none"}, "notes_on_the_results": {"notes": ["The remaining notes are on the crystal's structure and ground state.", "Its volume ends 5% smaller than in the measured structure from which it began. The calculation leaves out thermal and zero-point expansion."]}, "run_times": {"this_property": ["r²SCAN+rVV10 single point with band energies, 5 runs (21 atoms, 60 k-points): from 12 s (bands at 162 k-points) to 25 s (bands at 320 k-points) on 16 vCPUs (AMD EPYC), summing to 80 s.", "BoltzTraP2, band interpolation and Boltzmann transport (21 atoms, 2 bands, 541 irreducible k-points): 8 s on 4 vCPUs (Intel Xeon).", "Together these used 22 vCPU-minutes."]}}